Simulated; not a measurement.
{"material": "amorphous Ni₅₀W₂₈B₂₂", "nominal_atomic_percent": {"B": 22.0, "Ni": 50.0, "W": 28.0}, "how_its_cells_were_made": "The learned potential PET-MAD-S 1.6 cooled 6 melts of about 100 atoms (starting temperature 4000 to 4200 K) at 110 to 120 K/ps, with its pressure corrected to DFT's, to 45% of their starting temperature, and then to 300 K in a few ps. VASP, in r²SCAN at one k-point, without spin, then relaxed each glass's atoms and volume at 0 K. So fast a quench leaves more disorder than a real glass has, and the composition may really crystallise or unmix.", "cell": "Number 5 of 6. One cell's values scatter about the glass's.", "atoms_in_the_cell": {"B": 22, "Ni": 50, "W": 28}, "structure": {"method": "A learned potential's quench, relaxed in r²SCAN by VASP.", "cubic_cell_side_angstrom": 10.321, "positions_angstrom": {"B": [[8.05, 10.16, 8.76], [9.47, 1.64, 6.17], [1.55, 4.57, 6.84], [2.79, 8.17, 8.2], [9.55, 9.64, 9.93], [6.63, 5.61, 2.46], [3.36, 4.1, 9.52], [8.46, 3.72, 0.51], [1.12, 4.93, 2.59], [9.75, 3.73, 9.6], [5.07, 9.68, 7.06], [3.91, 8.23, 3.99], [2.2, 0.85, 6.45], [7.46, 0.85, 1.45], [3.71, 10.22, 0.3], [5.75, 3.09, 4.11], [4.99, 1.59, 4.7], [7.59, 4.22, 6.55], [2.63, 7.33, 0.87], [9.48, 7.09, 5.07], [5.66, 8.58, 0.76], [1.97, 2.32, 1.37]], "Ni": [[0.47, 1.24, 7.79], [7.41, 1.62, 7.84], [0.61, 0.19, 5.27], [6.91, 9.05, 7.51], [7.4, 3.99, 8.67], [2.59, 4.34, 1.05], [0.89, 6.12, 0.97], [5.35, 7.02, 3.25], [10.07, 3.75, 3.58], [1.33, 8.7, 1.6], [6.75, 2.38, 0.27], [3.48, 4.88, 7.58], [8.93, 10.29, 6.96], [6.63, 1.38, 3.31], [2.18, 3.4, 3.26], [9.31, 0.0, 1.6], [10.24, 6.34, 3.29], [5.19, 5.29, 9.17], [6.48, 0.34, 5.58], [2.87, 0.48, 2.0], [3.97, 8.68, 1.94], [8.66, 2.3, 2.14], [2.26, 6.76, 7.04], [7.0, 7.3, 1.56], [6.89, 5.08, 0.47], [8.91, 8.26, 8.6], [7.49, 9.43, 0.31], [8.34, 8.69, 5.46], [4.87, 3.79, 0.65], [1.18, 4.9, 8.87], [4.35, 1.18, 6.56], [7.88, 6.94, 3.8], [0.21, 3.63, 1.29], [1.16, 7.63, 5.1], [5.69, 4.99, 6.96], [2.82, 1.21, 4.47], [2.98, 6.27, 9.48], [6.08, 2.76, 6.13], [8.73, 0.52, 4.32], [1.4, 5.19, 4.92], [3.51, 1.9, 0.02], [2.16, 9.32, 3.69], [5.48, 0.3, 1.36], [4.76, 10.11, 3.81], [6.66, 3.65, 2.43], [3.98, 8.37, 9.88], [1.16, 2.67, 9.76], [4.48, 4.75, 2.99], [9.06, 5.15, 5.25], [8.65, 5.19, 2.01]], "W": [[6.72, 7.25, 9.4], [3.75, 3.55, 5.34], [6.41, 5.09, 4.7], [4.66, 6.31, 1.0], [2.5, 2.67, 7.78], [0.79, 9.09, 7.32], [2.62, 6.62, 2.99], [5.88, 8.22, 5.34], [7.65, 6.58, 6.95], [9.12, 5.84, 9.6], [7.19, 9.3, 3.05], [10.23, 6.46, 7.16], [1.04, 2.7, 5.49], [0.63, 1.29, 2.89], [8.17, 2.86, 4.79], [9.99, 8.8, 3.53], [1.21, 0.37, 0.06], [9.31, 7.73, 1.19], [0.98, 7.93, 9.54], [9.62, 3.69, 7.37], [3.05, 0.02, 8.44], [5.61, 0.23, 9.16], [4.83, 7.36, 7.62], [4.31, 2.31, 2.57], [3.94, 6.23, 5.26], [9.06, 1.59, 9.79], [5.11, 2.84, 8.47], [3.14, 9.11, 5.94]]}}, "density": {"method": "The volume that VASP's r²SCAN gave after the learned potential's quench.", "known_error": "Against 31 measured amorphous metals it was 3% high on average, and its root-mean-square error in a change was 9%.", "g_per_cm3": 12.6}, "resistivity": {"method": "Calculated by the Kubo–Greenwood formula, in r²SCAN without spin, by our plane-wave PAW DFT code, at 500 eV on a shifted 3×3×3 mesh. The formula's delta function is broadened to a half-width of 0.1 eV at 1/e of its height. The conductivity is averaged over the axes. The structure is VASP's relaxed one, with no thermal motion, so the temperature enters only by the Fermi function. Spin–orbit coupling, localisation beyond the cell, and a real sample's impurities, voids and surfaces are left out.", "known_error": "It narrowly missed our bar on 93 measured amorphous metals with under 40% of Mn, Fe and Co. It was about 10% low on average, and the root-mean-square error of the logarithm was 26% (32% among films), against 53% for one constant. By a split made afterwards, the 71 that are based on transition metals give 21% against 28%, with 83% of clearly different pairs in the right order, where our bar is 85%. All ten that measure over 300 µΩ cm came out at 0.4 to 0.7 of that. Only one of the 93 held nitrogen, and none was a boride or phosphide of an early transition metal.", "at_300_k_microohm_cm": 155.0, "at_other_broadenings_microohm_cm": {"0.05 eV": 157.0, "0.2 eV": 156.0, "0.4 eV": 155.0}, "notes_on_the_results": {"cautions": ["Among the checked alloys that were calculated at 100 to 200 µΩ cm, one constant did as well as this method (22%), so a small difference from another such alloy may not be real."]}}, "density_of_states": {"method": "Our sums over the same levels, in r²SCAN without spin, by our plane-wave PAW DFT code, each broadened by exp(−x²/s²) with s = 0.15 eV, and counting both spins.", "known_error": "It wasn't checked against measurements. A measured Sommerfeld coefficient is larger than the bare one, by the electrons' coupling to vibrations and spins.", "at_the_fermi_level_per_ev_and_atom": 0.65}, "run_times": ["r²SCAN ground state and Kubo–Greenwood sums in our DFT code (100 atoms): 153 s on 16 vCPUs (AMD EPYC)."]}